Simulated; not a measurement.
{"property": "formation energy and charge levels of a defect in a 2D semiconductor or insulator", "host": "monolayer MoTe₂ (2H)", "formula": "MoTe2", "defect": "Hf on a site of Mo beside O on a site of Te", "symbol": "Hf_Mo–O_Te", "series": ["Atoms on a site of Mo, beside O on a site of Te, in monolayer MoTe₂, with what is put in changing", "Monolayers with Hf on the site of a cation beside O on the site of an anion, with the host changing"], "method": "Plane-wave PAW DFT in our DFT code, on a free-standing monolayer that repeats only in its plane, with no symmetry and no vibrations. r²SCAN+rVV10 made 60 rough relaxations in a cell of 36 sites at one k-point, from different sites, remade bonds, random moves and net spins, and from the lowest neutral shapes among 120 relaxations in a learned potential. The search had no starts from the learned potential PET-MAD. In 3,051 other cases its starts gave a neutral form over 0.1 eV (4% of a typical gap) below the other first starts' in 1.0%, and such a form of another defect in 2.4%. That test covered only neutral states. r²SCAN+rVV10 relaxed the lowest few at each charge in the main cell of 108 sites at Γ, and HSE06, which has no dispersion here, relaxed the lowest few of those, and each charge's shape at the next. r²SCAN+rVV10 also tried HSE06's lowest. rev-vdW-DF2 relaxed only r²SCAN+rVV10's lowest, or failing that HSE06's. Each of these three functionals has its own lattice, which is held. Forces were brought under 0.025 eV/Å. The charges from −2 to +2 were tried. The screened hybrid is a single point on HSE06's structure. It is r²SCAN with a share of exact exchange that follows the sheet's calculated screening, from 5% at short range to 100% at long range. Spin–orbit coupling is only in the values that name it, which are single points with any moment along the normal. Each listed charge's lowest state in the main cell was tested by our DFT code's search for lower electronic states. A charged cell is corrected to a lone defect by our own form of the dielectric-slab correction (after Komsa and others, Phys. Rev. X 4, 031044), with r²SCAN+rVV10's static polarisabilities and the far atoms' potentials.", "lab_check_and_known_error": "This kind missed its lab check for levels, sites and ionisation energies, and passed it for the type of doping. The levels were measured by tunnelling in Mo and W dichalcogenides on substrates, while these sheets are free, and are themselves uncertain by 0.1 to 0.35 eV. With spin–orbit shifts added, HSE06's one-electron levels missed 21 measured depths by 0.30 eV on average (14% of the gap, against a mark of 10%), mostly by being shallower, and ordered 87% of clearly different pairs rightly. Its charge transition levels missed 12 by 0.29 eV (15%), the screened hybrid's by 0.27 (14%), and both ordered only 55% rightly. HSE06 had the measured type of doping in 24 of 26 cases, and the site, shape or spin in 10 of 14, some of them measured on thicker crystals, and two hosts' ionisation energies missed by 3% on average. Before doubtful measurements were set aside those were 25 of 29, 10 of 15 and, for three hosts, 6%. No formation energy was checked against a measurement. In r²SCAN+rVV10, and mostly in Mo and W dichalcogenides, a cell about twice as large moved formation energies and levels by 0.02 eV on average (under 1% of the mean energy or gap), though a shallow carrier's can move by 0.2. In that functional VASP repeated 49 formation energies to 0.02 eV on average (0.7% of their mean size), and 99 levels to under 0.01 eV (0.3% of the gap). In 59 cases from across this kind, a search with three times the starts found an HSE06 state that was over 0.1 eV lower (4% of a typical gap) at 10 of 195 charges, by up to 0.85 eV, though at none in a Mo or W dichalcogenide.", "definitions": "A defect counts as named while its guests stay near their sites and no other atom leaves its own by most of a bond. Other defects of the same atoms, such as swaps, weren't searched in full. Charge transition levels are thermodynamic, between the lowest shapes and spins found at each charge, and include the weakly screened energy of charging a sheet in vacuum. Of the band gaps, only the screened hybrid's and G₀W₀'s have that energy too, so a level just beyond another method's edge (a negative depth) can be inside a free sheet's gap. The screened hybrid's depths can be a few tenths of an eV too large, as its gap is mostly wider than G₀W₀'s and lacks spin–orbit coupling. A substrate or a dielectric would narrow the gap, and make donors and acceptors shallower. A carrier spreads over the cell if its mean weight on the outer half of the atoms is over 60% of that on all. A charge that is only such a carrier isn't counted, and a method that doesn't hold a charge has no value for its levels. A defect that is positive at mid-gap acts as a donor, and one that is negative as an acceptor, while a neutral one may still be a deep trap. There two charges are given where a level lies within 0.1 eV, and a neutral defect's spread carrier counts as given up. The screening length is 2π times the in-plane polarisability. One-electron levels are Kohn–Sham eigenvalues above that method's valence band, aligned by the far atoms with no charge correction. They're among the ten bands on either side of the last filled one, less those that spread over the cell. Without spin or spin–orbit coupling each holds two electrons. HSE06's solid reservoirs have r²SCAN+rVV10's cells, which are scaled to its own minimum unless they hold layers, chains or molecules. In a limit that is rich in one of the host's elements, the monolayer sets the other's, and no further compound is considered. A method in which the monolayer is unstable against its elements has no such limits. Heights count from the bent sheet, and nearest atoms are in Å from the defect's middle, with z along the normal. Moments are Hirshfeld's. A small v is a vacancy.", "notes": ["Hf_Mo–O_Te(+1) has opposed moments in HSE06, which favours them, so it may be a broken-symmetry stand-in for the true spin state. Its largest moment is 0.6 μB there, and 0.5 in r²SCAN+rVV10.", "Hf_Mo–O_Te(0) has another spin within 0.05 eV in HSE06, so its spin is undecided.", "In HSE06 the level to the charge +2 lies well inside the valence band, and isn't listed."], "host_values": {"lattice_constants_Å": {"HSE06": [3.512], "r²SCAN+rVV10": [3.54], "rev-vdW-DF2": [3.538]}, "bonds_in_HSE06_Å": {"Mo–Te": [2.7]}, "band_gap_eV": {"HSE06": 1.57, "screened hybrid": 1.9, "r²SCAN+rVV10": 1.17, "rev-vdW-DF2": 1.11, "r²SCAN+rVV10 with spin–orbit coupling": 1.04, "G₀W₀ from r²SCAN, on HSE06's structure": 1.67}, "valence_band_from_the_vacuum_eV": {"HSE06": -5.22, "screened hybrid": -5.4, "r²SCAN+rVV10": -5.08, "rev-vdW-DF2": -5.08, "r²SCAN+rVV10 with spin–orbit coupling": -4.95}, "static_screening_length_in_r²SCAN+rVV10_Å": 67.6, "carriers_trapped_by_the_perfect_sheet": {"about": "In the same cells and methods, the sheet with no defect was searched for a pair of holes or of electrons that traps itself, from joined atoms and broken bonds, and in HSE06 for a single carrier, from a few distortions. A positive depth means that they are lower trapped than in the band, and a negative one that the state is metastable. No barrier to trapping was calculated, and none of this was checked against a measurement.", "states": [{"carriers": "an electron", "structure_in_HSE06": "No bond is made or broken. The largest moment is 0.78 μB, on Mo.", "transition": "(0/-1)", "below_the_conduction_band_eV": {"HSE06": -0.06, "screened hybrid": 0.02}}, {"carriers": "two electrons", "structure_in_HSE06": "No bond is made or broken. The largest moment is 0.80 μB, on Mo.", "transition": "(0/-2)", "below_the_conduction_band_eV": {"HSE06": -0.33, "screened hybrid": -0.24}}]}, "formation_energy_eV_per_formula_unit": {"HSE06": -1.0, "r²SCAN+rVV10": -0.66, "rev-vdW-DF2": -0.53}}, "formation_energy_when_neutral_eV": {"from hcp Hf, O₂ gas, bcc Mo and solid Te (P3_121)": {"HSE06": -2.86, "r²SCAN+rVV10": -3.31, "rev-vdW-DF2": -3.09}, "on the two limits": "They are lower bounds, since a guest's own compounds with the host's elements may form first, which can raise them by several eV.", "Mo-rich, with Hf from hcp Hf and O from O₂ gas": {"HSE06": -3.36, "r²SCAN+rVV10": -3.64, "rev-vdW-DF2": -3.36}, "Te-rich, with Hf from hcp Hf and O from O₂ gas": {"HSE06": -3.86, "r²SCAN+rVV10": -3.97, "rev-vdW-DF2": -3.63}}, "energy_to_part_it_into_its_two_neutral_defects_eV": {"HSE06": 0.74, "r²SCAN+rVV10": 0.7, "rev-vdW-DF2": 0.63}, "charge_with_the_Fermi_level_at_mid_gap": {"HSE06": "-1", "screened hybrid": "-1", "r²SCAN+rVV10": "-1", "rev-vdW-DF2": "-1"}, "charges_stable_within_the_gap": {"HSE06": [0, -1, -2], "screened hybrid": [1, 0, -1, -2]}, "charge_transition_levels": [{"transition": "(+1/0)", "from_the_vacuum_eV": {"HSE06": -5.25, "screened hybrid": -5.24, "r²SCAN+rVV10": -5.26, "r²SCAN+rVV10 with spin–orbit coupling": -5.22}, "above_the_valence_band_eV": {"HSE06": -0.03, "screened hybrid": 0.16, "r²SCAN+rVV10": -0.18, "r²SCAN+rVV10 with spin–orbit coupling": -0.28}, "below_the_conduction_band_eV": {"HSE06": 1.6, "screened hybrid": 1.74, "r²SCAN+rVV10": 1.36, "r²SCAN+rVV10 with spin–orbit coupling": 1.31}}, {"transition": "(0/-1)", "from_the_vacuum_eV": {"HSE06": -4.6, "screened hybrid": -4.6, "r²SCAN+rVV10": -4.63, "rev-vdW-DF2": -4.7, "r²SCAN+rVV10 with spin–orbit coupling": -4.6}, "above_the_valence_band_eV": {"HSE06": 0.61, "screened hybrid": 0.8, "r²SCAN+rVV10": 0.44, "rev-vdW-DF2": 0.38, "r²SCAN+rVV10 with spin–orbit coupling": 0.35}, "below_the_conduction_band_eV": {"HSE06": 0.95, "screened hybrid": 1.1, "r²SCAN+rVV10": 0.73, "rev-vdW-DF2": 0.73, "r²SCAN+rVV10 with spin–orbit coupling": 0.69}}, {"transition": "(-1/-2)", "from_the_vacuum_eV": {"HSE06": -3.82, "screened hybrid": -3.82, "r²SCAN+rVV10": -3.85, "rev-vdW-DF2": -3.94, "r²SCAN+rVV10 with spin–orbit coupling": -3.83}, "above_the_valence_band_eV": {"HSE06": 1.4, "screened hybrid": 1.58, "r²SCAN+rVV10": 1.22, "rev-vdW-DF2": 1.14, "r²SCAN+rVV10 with spin–orbit coupling": 1.12}, "below_the_conduction_band_eV": {"HSE06": 0.17, "screened hybrid": 0.32, "r²SCAN+rVV10": -0.05, "rev-vdW-DF2": -0.03, "r²SCAN+rVV10 with spin–orbit coupling": -0.08}}], "agreement_of_the_methods": "HSE06, r²SCAN+rVV10 and rev-vdW-DF2 agree on the sign of the formation energy from the elements, and span 0.45 eV, or 14% of the largest. HSE06, screened hybrid, r²SCAN+rVV10 and rev-vdW-DF2 agree on its charge at mid-gap. From the vacuum, the 3 functionals' (+1/0) levels span 0.02 eV, or 1% of HSE06's gap. From the vacuum, the 4 functionals' (0/-1) levels span 0.10 eV, or 6% of HSE06's gap. From the vacuum, the 4 functionals' (-1/-2) levels span 0.12 eV, or 8% of HSE06's gap.", "states": [{"charge": 1, "method": "HSE06", "net_spin_μB": 1, "structure": "One Hf lies 0.07 Å along the normal and 0.29 Å sideways from a site of Mo, with 1 O at 2.02 Å, 5 Te at 2.86 (×2), 2.89 (×2) and 2.92 Å and 6 Mo at 3.27 (×2), 3.62 (×2) and 3.86 (×2) Å. One O lies 0.95 Å inwards and 0.13 Å sideways from a site of Te, with 1 Hf at 2.02 Å and 2 Mo at 2.09 Å. The two sites are 2.71 Å apart. The Hf and the O are 2.02 Å apart.", "largest_moments_μB": ["Mo 0.62", "Mo 0.62", "Mo -0.51", "Mo -0.51", "Mo 0.36", "Mo 0.36", "Hf 0.11"], "Bader_charges_e": ["Hf +1.91", "O -1.23"], "one_electron_levels_in_the_gap_eV": {"HSE06": ["0.73: up, empty, 66% on Mo, 28% on Te, 5% on Hf", "1.17: up, empty, 73% on Mo, 26% on Te", "1.44: up, empty, 59% on Mo, 37% on Te", "0.59: down, empty, 58% on Mo, 29% on Te, 10% on Hf", "0.63: down, empty, 65% on Mo, 26% on Te, 7% on Hf", "1.36: down, empty, 74% on Mo, 24% on Te"], "r²SCAN+rVV10 with spin–orbit coupling": ["0.09: empty", "0.15: empty", "0.23: empty", "0.82: empty", "0.92: empty"]}, "charge_correction_eV": 0.62, "nearest_atoms": ["Hf 0.00 -0.94 0.01", "O 0.00 0.94 0.75", "Mo -1.60 1.91 -0.17", "Mo 1.60 1.91 -0.17", "Te 1.82 -2.24 1.79", "Te -1.82 -2.24 1.79", "Te 1.82 -2.28 -1.79", "Te -1.82 -2.28 -1.79", "Te 0.00 0.95 -2.22", "Te 3.36 0.84 1.67", "Te -3.36 0.84 1.67", "Te -1.70 3.81 1.72", "Te 1.70 3.81 1.72", "Mo 3.61 -1.25 -0.03", "Mo -3.61 -1.25 -0.03", "Mo 1.82 -4.34 0.01", "Mo -1.82 -4.34 0.01", "Mo 0.00 4.85 -0.10"], "next_states_found": [{"higher_by_eV": {"HSE06": 0.12}, "net_spin_μB": 1, "structure": "One Hf lies 0.07 Å along the normal and 0.29 Å sideways from a site of Mo, with 1 O at 2.01 Å, 5 Te at 2.85, 2.89 (×3) and 2.92 Å and 6 Mo at 3.16, 3.25, 3.51, 3.67, 3.87 and 3.94 Å. One O lies 0.92 Å inwards and 0.12 Å sideways from a site of Te, with 1 Hf at 2.01 Å and 2 Mo at 2.07 and 2.10 Å. The two sites are 2.71 Å apart. The Hf and the O are 2.00 Å apart."}]}, {"charge": 0, "method": "HSE06", "net_spin_μB": 2, "structure": "One Hf lies 0.05 Å along the normal and 0.29 Å sideways from a site of Mo, with 1 O at 2.02 Å, 5 Te at 2.84, 2.88 (×2) and 2.90 (×2) Å and 6 Mo at 3.17, 3.27, 3.49, 3.66, 3.82 and 3.88 Å. One O lies 0.93 Å inwards and 0.12 Å sideways from a site of Te, with 1 Hf at 2.02 Å and 2 Mo at 2.06 and 2.10 Å. The two sites are 2.71 Å apart. The Hf and the O are 2.03 Å apart.", "largest_moments_μB": ["Mo 0.67", "Mo 0.58", "Mo 0.45", "Mo 0.32", "Hf 0.11", "Mo -0.10", "Mo -0.09"], "Bader_charges_e": ["Hf +1.89", "O -1.22"], "one_electron_levels_in_the_gap_eV": {"HSE06": ["1.17: up, empty, 73% on Mo, 25% on Te", "0.69: down, empty, 63% on Mo, 27% on Te, 7% on Hf", "0.90: down, empty, 62% on Mo, 29% on Te, 7% on Hf"], "r²SCAN+rVV10 with spin–orbit coupling": ["0.20: empty", "0.39: empty", "0.83: empty"]}, "nearest_atoms": ["Hf 0.03 -0.93 -0.03", "O -0.03 0.93 0.77", "Mo -1.59 1.90 -0.18", "Mo 1.62 1.81 -0.17", "Te -1.82 -2.22 1.77", "Te 1.80 -2.23 1.79", "Te -1.83 -2.27 -1.80", "Te 1.80 -2.28 -1.84", "Te 0.00 0.93 -2.23", "Te -3.37 0.85 1.66", "Te 3.36 0.86 1.70", "Te 1.69 3.78 1.69", "Te -1.71 3.81 1.72", "Mo 3.52 -1.17 -0.05", "Mo 1.83 -4.31 0.00", "Mo -3.62 -1.25 -0.03", "Mo -1.85 -4.33 0.00", "Mo -0.02 4.87 -0.10"], "next_states_found": [{"higher_by_eV": {"HSE06": 0.0}, "net_spin_μB": 0, "structure": "One Hf lies 0.29 Å sideways from a site of Mo, with 1 O at 2.02 Å, 5 Te at 2.85, 2.88 (×2) and 2.90 (×2) Å and 6 Mo at 3.18, 3.26, 3.50, 3.66, 3.82 and 3.88 Å. One O lies 0.93 Å inwards and 0.12 Å sideways from a site of Te, with 1 Hf at 2.02 Å and 2 Mo at 2.06 and 2.09 Å. The two sites are 2.70 Å apart. The Hf and the O are 2.02 Å apart. Its moments are opposed (a broken-symmetry state), so this isn't a true gap between multiplets."}]}, {"charge": -1, "method": "HSE06", "net_spin_μB": 1, "structure": "One Hf lies 0.29 Å sideways from a site of Mo, with 1 O at 2.02 Å, 5 Te at 2.87 (×3) and 2.88 (×2) Å and 6 Mo at 3.18 (×2), 3.56 (×2) and 3.86 (×2) Å. One O lies 0.91 Å inwards and 0.11 Å sideways from a site of Te, with 1 Hf at 2.02 Å and 2 Mo at 2.07 Å. The two sites are 2.71 Å apart. The Hf and the O are 2.02 Å apart.", "largest_moments_μB": ["Mo 0.55", "Mo 0.55", "Mo -0.10", "Mo -0.10", "Mo 0.07", "Mo -0.06", "Mo -0.06"], "Bader_charges_e": ["Hf +1.87", "O -1.22"], "one_electron_levels_in_the_gap_eV": {"HSE06": ["0.07: up, filled, 65% on Mo, 26% on Te, 6% on Hf", "1.35: up, empty, 74% on Mo, 25% on Te", "0.08: down, filled, 65% on Mo, 26% on Te, 5% on Hf", "0.97: down, empty, 63% on Mo, 30% on Te, 6% on Hf"], "r²SCAN+rVV10 with spin–orbit coupling": ["0.07 (×2): filled", "0.46: empty", "0.95: empty"]}, "charge_correction_eV": 0.67, "nearest_atoms": ["Hf 0.00 -0.92 -0.05", "O 0.00 0.92 0.78", "Mo -1.61 1.82 -0.17", "Mo 1.61 1.82 -0.17", "Te 1.80 -2.22 1.77", "Te -1.80 -2.22 1.77", "Te 1.82 -2.28 -1.84", "Te -1.82 -2.28 -1.84", "Te 0.00 0.91 -2.25", "Te 3.36 0.86 1.69", "Te -3.36 0.86 1.69", "Te 1.70 3.78 1.69", "Te -1.70 3.78 1.69", "Mo -3.55 -1.18 -0.05", "Mo 3.55 -1.18 -0.05", "Mo 1.86 -4.31 0.00", "Mo -1.86 -4.31 0.00", "Mo 0.00 4.88 -0.09"]}, {"charge": -2, "method": "HSE06", "net_spin_μB": 0, "structure": "One Hf lies 0.27 Å sideways from a site of Mo, with 1 O at 2.06 Å, 5 Te at 2.85 (×4) and 2.87 Å and 6 Mo at 3.20 (×2), 3.56 (×2) and 3.80 (×2) Å. One O lies 0.92 Å inwards and 0.11 Å sideways from a site of Te, with 1 Hf at 2.06 Å and 2 Mo at 2.06 Å. The two sites are 2.71 Å apart. The Hf and the O are 2.05 Å apart.", "Bader_charges_e": ["Hf +1.86", "O -1.22"], "one_electron_levels_in_the_gap_eV": {"HSE06": ["0.16 (×2): filled, 66% on Mo, 27% on Te, 6% on Hf", "0.32: filled, 61% on Mo, 31% on Te, 6% on Hf"], "r²SCAN+rVV10 with spin–orbit coupling": ["0.14 (×2): filled", "0.25 (×2): filled"]}, "charge_correction_eV": 2.64, "nearest_atoms": ["Hf 0.00 -0.93 -0.09", "O 0.00 0.93 0.76", "Mo -1.59 1.84 -0.18", "Mo 1.59 1.84 -0.18", "Te 1.77 -2.19 1.77", "Te -1.77 -2.19 1.77", "Te 1.80 -2.26 -1.87", "Te -1.80 -2.26 -1.87", "Te 0.00 0.94 -2.26", "Te 3.35 0.85 1.67", "Te -3.35 0.85 1.67", "Te 1.70 3.80 1.69", "Te -1.70 3.80 1.69", "Mo 3.55 -1.20 -0.06", "Mo -3.55 -1.20 -0.06", "Mo 1.77 -4.29 -0.02", "Mo -1.77 -4.29 -0.02", "Mo 0.00 4.90 -0.09"]}], "lowest_neutral_shapes_of_the_search": [{"method": "r²SCAN+rVV10, roughly, in the small cell", "above_the_lowest_eV": 0.0, "net_spin_μB": 0, "structure": "One Hf lies 0.06 Å along the normal and 0.30 Å sideways from a site of Mo, with 1 O at 2.03 Å, 5 Te at 2.84, 2.88 (×2) and 2.90 (×2) Å and 6 Mo at 3.19, 3.27, 3.55, 3.65 and 3.87 (×2) Å. One O lies 0.91 Å inwards and 0.12 Å sideways from a site of Te, with 1 Hf at 2.03 Å and 2 Mo at 2.07 and 2.10 Å. The two sites are 2.72 Å apart. The Hf and the O are 2.03 Å apart."}, {"method": "r²SCAN+rVV10, roughly, in the small cell", "above_the_lowest_eV": 2.36, "net_spin_μB": 0, "structure": "One Hf lies 0.13 Å sideways from a site of Mo, with 1 O at 2.01 Å, 5 Te at 2.79 (×2), 2.82, 2.87 and 2.94 Å and 6 Mo at 3.42, 3.45, 3.51, 3.62, 3.72 and 3.84 Å. One O lies 0.21 Å from the sheet's middle plane, bridging two atoms, with 2 Mo at 1.99 and 2.30 Å and 1 Hf at 2.01 Å. A site of Te is empty, and around it Mo–Mo is 3.63 Å, against 3.54 Å in the perfect sheet. The two sites are 2.71 Å apart. The Hf and the O are 2.01 Å apart."}], "run_times": ["r²SCAN+rVV10 single point in our DFT code (36 atoms): 14 s on 4 vCPUs (AMD EPYC).", "r²SCAN+rVV10 rough relaxations of the search, up to eight in turn, in our DFT code, 13 runs (36 atoms): 69 to 1,705 s each on 4 vCPUs (AMD EPYC 9755).", "relaxations with a learned potential, and not DFT (36 atoms): 3 s on one shared H100.", "r²SCAN+rVV10 single point in our DFT code, 6 runs (108 atoms): 46 to 250 s each on 16 vCPUs (AMD EPYC, AMD EPYC 9755, Intel Xeon 6975P-C).", "r²SCAN+rVV10 relaxation in our DFT code, 7 runs (108 atoms): 209 to 509 s each on 16 vCPUs (AMD EPYC 9755, Intel Xeon 6975P-C).", "HSE06 single point in our DFT code (108 atoms): 408 s on 16 vCPUs (AMD EPYC).", "HSE06 relaxation in our DFT code, 9 runs (108 atoms): 24 to 44 s each on one H100.", "HSE06 search for a lower electronic state in our DFT code, 5 runs (108 atoms): 82 to 407 s each on one H100.", "screened hybrid single point in our DFT code (108 atoms): 43 s on one H200.", "screened hybrid single point with a search for a lower electronic state in our DFT code, 5 runs (108 atoms): 71 to 207 s each on one H100.", "rev-vdW-DF2 single point in our DFT code (108 atoms): 52 s on 16 vCPUs (AMD EPYC).", "rev-vdW-DF2 relaxation with a search for a lower electronic state in our DFT code, 5 runs (108 atoms): 206 to 964 s each on 16 vCPUs (AMD EPYC 9755).", "r²SCAN+rVV10 search for a lower electronic state in our DFT code, 4 runs (108 atoms): 961 to 1,327 s each on 16 vCPUs (AMD EPYC 9755, Intel Xeon 6975P-C).", "r²SCAN+rVV10 spin–orbit single point in our DFT code (108 atoms): 17 s on one H100.", "r²SCAN+rVV10 spin–orbit single point with a search for a lower electronic state in our DFT code, 4 runs (108 atoms): 29 to 101 s each on one H100."]}